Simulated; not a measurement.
{"formula": "Ti3Sn7O20", "space_group": "Cmmm", "property": "Seebeck coefficient against doping and temperature", "of": {"carriers": "electrons"}, "method": {"name": "Boltzmann equation at a constant relaxation time, on HSE06's bands with spin–orbit coupling, as our own script fitted them to its levels and r²SCAN's", "program": "The DFT code and BoltzTraP2 26.3.1", "known_error": "In our only tests with gaps over 1 eV in r²SCAN, on three oxides and TiCoSb, whose gaps reach 2.2 eV, it fell short of all 14 measured coefficients, typically by a third. Our checks add no k-points between the lines that a note describes, so a value can occasionally be off by several times what they show, above all where many bands cross near an edge, as in a supercell."}, "notes": ["Each mass is that of one parabolic band with as many electrons and the same conductivity or Seebeck coefficient.", "The values without an axis are for grains of all orientations side by side.", "While one sign of carrier conducts, the coefficient depends on how the relaxation time changes with energy, and not on its length. The second set of values has scattering in proportion to the density of states, which in doped crystals missed measurements by more, nearly always falling short, and sometimes had the wrong sign.", "The highest power factor is sought among the dopings of 10¹⁷ to 10²¹ per cm³ that give the coefficient the carriers' own sign, and leave the Fermi level within 0.5 eV of the gap.", "Doping only moves the Fermi level in the static crystal's bands, which is crude at 10²¹ per cm³. Phonon drag and polarons are left out, and whether the crystal can be so doped or so heated isn't calculated.", "The remaining notes are on the crystal's structure and ground state.", "The gap in r²SCAN is typically 20 to 30% too narrow, by our tests."], "structure": {"cell": {"a": 6.657, "b": 6.662, "c": 15.678}, "sites": [["Ti", "2a", 0, 0, 0], ["Ti", "4l", 0, 0.5, 0.2995], ["Sn", "2c", 0.5, 0, 0.5], ["Sn", "4k", 0, 0, 0.1993], ["Sn", "4k", 0, 0, 0.3975], ["Sn", "4l", 0, 0.5, 0.0995], ["O", "4h", 0.1942, 0, 0.5], ["O", "4i", 0, 0.2972, 0], ["O", "8n", 0, 0.3088, 0.2032], ["O", "8n", 0, 0.3092, 0.3955], ["O", "8o", 0.1912, 0, 0.0959], ["O", "8o", 0.2029, 0, 0.2987]], "relaxed_in": "r²SCAN", "starting_structure": "a calculated one from the Materials Project"}, "values": {"net_doping_per_cm3": [1e+18, 1e+19, 1e+20, 1e+21], "seebeck_coefficient_microvolt_per_K": {"300 K": [-553, -357, -177, -65], "600 K": [-663, -465, -273, -107], "900 K": [-717, -519, -322, -138]}, "seebeck_coefficient_with_scattering_by_density_of_states_microvolt_per_K": {"300 K": [-486, -290, -110, -18], "600 K": [-585, -388, -197, -51], "900 K": [-646, -448, -253, -82]}, "seebeck_coefficient_by_axis_microvolt_per_K": {"a": {"300 K": [-562, -365, -186, -65], "600 K": [-668, -470, -277, -106], "900 K": [-716, -517, -320, -132]}, "b": {"300 K": [-560, -364, -184, -57], "600 K": [-664, -466, -273, -103], "900 K": [-713, -515, -318, -132]}, "c": {"300 K": [-541, -345, -165, -70], "600 K": [-658, -460, -269, -112], "900 K": [-720, -522, -327, -149]}}, "conductivity_over_relaxation_time_1e18_per_ohm_m_s": {"300 K": [0.016, 0.16, 1.5, 11], "600 K": [0.013, 0.13, 1.2, 9.6], "900 K": [0.01, 0.1, 0.98, 8.1]}, "conductivity_over_relaxation_time_by_axis_1e18_per_ohm_m_s": {"a": {"300 K": [0.016, 0.16, 1.5, 12], "600 K": [0.013, 0.13, 1.3, 10], "900 K": [0.011, 0.11, 1.0, 8.5]}, "b": {"300 K": [0.013, 0.13, 1.2, 9.0], "600 K": [0.01, 0.1, 0.99, 7.7], "900 K": [0.0081, 0.081, 0.79, 6.4]}, "c": {"300 K": [0.02, 0.2, 1.8, 12], "600 K": [0.014, 0.14, 1.4, 11], "900 K": [0.011, 0.11, 1.1, 9.3]}}, "fermi_level_above_the_conduction_band_bottom_eV": {"300 K": [-0.1, -0.04, 0.03, 0.17], "600 K": [-0.27, -0.15, -0.02, 0.14], "900 K": [-0.47, -0.29, -0.1, 0.11]}, "conductivity_mass_in_electron_masses": {"300 K": [1.7, 1.7, 1.9, 2.6], "600 K": [2.2, 2.2, 2.3, 2.9], "900 K": [2.8, 2.8, 2.9, 3.5]}, "seebeck_mass_in_electron_masses": {"300 K": [1.6, 1.6, 1.7, 2.2], "600 K": [1.9, 1.9, 1.9, 2.0], "900 K": [1.9, 1.9, 1.9, 1.8]}, "highest_power_factor_over_relaxation_time_1e10_W_per_m_K2_s": {"300 K": 5.4, "600 K": 13, "900 K": 17}, "doping_at_that_power_factor_per_cm3": {"300 K": 4e+20, "600 K": 5e+20, "900 K": 6e+20}, "seebeck_coefficient_at_that_power_factor_microvolt_per_K": {"300 K": -102, "600 K": -158, "900 K": -176}, "gap_of_these_bands_eV": 3.71}, "ground_state": {"method": "r²SCAN", "program": "dft", "energy_above_hull_meV_per_atom": 30, "magnetic_order": "none"}, "notes_on_the_results": {"notes": ["The bands are r²SCAN's, corrected by a fit to HSE06's own levels at 37 k-points. Near the edges the fit misses a point that is left out of it by about 5 meV, on average.", "The bands have a gap of 3.71 eV, against a gap of 2.38 eV in r²SCAN with spin–orbit coupling.", "The sums count the calculated bands' states within 1.2 eV of the band edges, with BoltzTraP2's limit on the Fermi function's argument (fd._FD_XMAX) set to 60. For the second set, our script finds the mean squared velocity at each energy in bins of 0.005 meV, on up to eight randomly shifted k-meshes.", "BoltzTraP2 interpolated the bands from 324 k-points that symmetry leaves distinct, and misses further points near the edges by about 1 meV. The crystal's lattice planes lie up to 15.7 Å apart, so each k-point near a band edge was put on a line of 16 across the zone, at right angles to those planes. As a check, the sums were repeated with lines of half as many, and with a Fourier series that is smoother from one line to the next, each time with other random shifts. That changes the given tables of Seebeck coefficients and conductivities by 4% or less, with a coefficient's size taken as at least 86 μV/K and at most 500."]}, "run_times": {"this_property": ["r²SCAN+SOC single point with band energies, 4 runs (30 atoms, 32 k-points): from 15 s (bands at 7 k-points) to 39 s (bands at 58 k-points) on 16 vCPUs (AMD EPYC), summing to 95 s.", "Gaussian-process model of a hybrid's correction to the bands, 3 runs: 1 to 2 s each on 4 vCPUs (AMD EPYC), summing to 5 s.", "HSE06+SOC single point with band energies, 5 runs (30 atoms, 16 k-points, bands at 6 k-points, light settings): 97 s to 3.6 min each on 32 vCPUs, summing to 14 min.", "r²SCAN+SOC single point with band energies, 5 runs (30 atoms, 32 k-points): from 50 s (bands at 52 k-points) to 2.6 min (bands at 51 k-points) on 16 vCPUs (Intel Xeon), summing to 8.0 min.", "BoltzTraP2, band interpolation and Boltzmann transport, 3 runs (30 atoms, 23 bands): from 19 s (180 irreducible k-points) to 35 s (324 irreducible k-points) on 4 vCPUs (AMD EPYC), summing to 80 s.", "Together these used 10 vCPU-hours."]}}